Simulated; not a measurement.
{"formula": "MgZrIr2", "space_group": "P4/mmm", "property": "electric field gradients and quadrupole couplings", "method": {"name": "r²SCAN", "program": "dft", "known_error": "These runs use's own PAW data, which differ from the ground state's."}, "notes": ["The gradients are for atoms at rest. Vzz is the tensor's principal value of largest size. A coupling is the size of eQVzz/h, for the isotope's tabulated quadrupole moment Q (Stone, IAEA, INDC(NDS)-0833, 2021).", "Spin–orbit coupling is left out, which can move the gradients at and beside Ir. In our tests it moved some heavy elements' by next to nothing, and Bi's in Bi₂Se₃ by over half."], "caution": "Some of these results are doubtful; see the notes after them.", "structure": {"cell": {"a": 4.405, "c": 3.349}, "sites": [["Mg", "1a", 0, 0, 0], ["Zr", "1c", 0.5, 0.5, 0], ["Ir", "2e", 0, 0.5, 0.5]], "relaxed_in": "r²SCAN", "starting_structure": "a calculated one from the Open Quantum Materials Database"}, "values": {"sites": {"Mg": {"Vzz_1e21_V_per_m2": 0.05, "asymmetry": 0.0, "isotope": "25Mg", "quadrupole_coupling_size_MHz": 0.258, "highest_NQR_line_MHz": 0.078}, "Zr": {"Vzz_1e21_V_per_m2": -2.48, "asymmetry": 0.0, "isotope": "91Zr", "quadrupole_coupling_size_MHz": 10.6, "highest_NQR_line_MHz": 3.17}, "Ir": {"Vzz_1e21_V_per_m2": 14.7, "asymmetry": 0.57, "Vzz_axis": "along c", "isotope": "191Ir", "quadrupole_coupling_size_MHz": 290, "highest_NQR_line_MHz": 152}}}, "ground_state": {"method": "r²SCAN", "program": "dft", "energy_above_hull_meV_per_atom": 38, "magnetic_order": "none"}, "notes_on_the_results": {"notes": ["By Löwdin's projections in the DFT code, Ir's d orbitals hold 8.25 electrons, and dxy + dx²−y² − (dxz + dyz)/2 − dz² is −0.06, with z along the axis of Vzz. These counts move charge from anions to cations, so they compare only between sites with like neighbours, and to about 0.03 electron. A positive imbalance makes Vzz more positive, but uneven p orbitals, which aren't counted, often outweigh it.", "The gradient at Ir is less sure than the known error says.", "At Mg and Zr, a coarser mesh of k-points may change the gradient by up to a quarter, or by 0.04 × 10²¹ V/m² where it is small.", "The remaining notes are on the crystal's structure and ground state.", "The crystal lies 38 meV per atom above another structure of this formula, one from the Materials Project in space group Fm-3m."]}, "run_times": {"this_property": ["r²SCAN single point with electric field gradients (4 atoms, 14,904 k-points): 34 s on 4 vCPUs (AMD EPYC).", "r²SCAN single point with electric field gradients on a coarser k-mesh as a check (4 atoms, 5,746 k-points): 27 s on 4 vCPUs (Intel Xeon).", "r²SCAN single point (4 atoms, 3,146 k-points): 22 s on 4 vCPUs (AMD EPYC).", "Together these used 5.5 vCPU-minutes."]}}